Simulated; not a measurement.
{"material": "Hf0.5Zr0.5O2 with Sr on 3.12% of the cation sites and compensating vacancies on 1.56% of the O sites, as a (001) film at +2% biaxial strain", "series": ["Hf0.5Zr0.5O2 with 1 Sr on cation sites and 1 anion vacancy, in a cell of 32 formula units, as a (001) film: the strain changes", "Fluorite oxides with 1 Sr on cation sites and 1 anion vacancy, in a cell of 32 formula units, as a (001) film at +2% strain: the host changes", "Hf0.5Zr0.5O2 with 1 X on cation sites and 1 anion vacancy, in a cell of 32 formula units, as a (001) film at +2% strain: the element X changes", "Hf0.5Zr0.5O2 with n Sr on cation sites and n anion vacancies, in a cell of 32 formula units, as a (001) film at +2% strain: the number n changes"], "method": "Plane-wave PAW DFT in our DFT code, with static nuclei, in a neutral periodic cell of 32 formula units, Zr16Hf15SrO63. Structures were searched with the learned potential PET-MAD, which also proposed the steps, and relaxed on r²SCAN+rVV10's forces at the k-point (¼, ¼, ¼). Values in r²SCAN, PBEsol and LDA are each relaxed again in that functional, on its own lattice, and HSE06's are single points on the r²SCAN+rVV10 structures. Energies, gaps and charges are taken on four k-points that include Γ, after a search for lower electronic states, which also tries spin in the main method, and in the others if the gap is narrow. A gap is between the last filled and the first empty level there, a defect's included. The smooth cutoff is centred at 570 eV, or 510 eV in HSE06. The film is a bulk cell with no surfaces, whose plane is held at this strain from the same composition's stress-free polar phase (positive is tensile). It can stretch and shear out of that plane. The polar phase's long axis is a, its polar and spacer layers alternate along b, and its polar axis is c. Space groups are those of the pure oxides. Each phase was tested for a plateau by relaxing its atoms further, towards 0.001 eV/Å, and then its cell if they moved, and any fall of over 0.5 meV per formula unit was kept. The cations are in one fixed quasi-random arrangement. Coordinations are Hoppe's effective ones, with their weighted bond lengths. PET-MAD tried each compensating vacancy or guest anion on each site in turn, separately in each stress-free phase. The search for the tetragonal phase leans against forms in which Hf and Zr lose their eighth bond, and of two searches for a sevenfold phase, one that keeps it whole is preferred to one that half collapses. Each rival phase is clamped to the same plane, in the lowest of the orientations that fit it best. The polar phase has the film's named orientation, and is listed again in its own lowest one, which is the fair match for its rivals. Lattices are in the first one's axes. The orientations that are tried follow the pure phase's shape and symmetry, so with dopants or vacancies an untried one can lie lower. The other methods keep the main one's orientations, which needn't be their lowest, as the functionals differ in how far they favour a denser one. A phase that wasn't found may last in an orientation that fits less well. Two cells' levels are lined up by the mean electrostatic potential at their O atoms. There is no vibrational, surface or interface energy.", "known_errors": ["The checks against measurements give mean differences, for r²SCAN+rVV10 unless another method is named. Our marks were set beforehand. A value's is in brackets, and changes between compositions or stresses have to be within 50% of their size, with 80% going the right way.", "The polar phase's lattice constants, against measured ones of HfO2 with Ce, Y or Zr and of ZrO2: 0.6% off on 16 values (mark 1%). This met our marks.", "The HSE06 gap, against a film of Hf0.5Zr0.5O2: 6% too high on 1 value (mark 10%). This met our marks.", "The tetragonal phase's energy over the monoclinic's at 0 K, against the heats of that change in hot HfO2 and ZrO2: 28% too high on 2 values (mark 30%); the change is 98% off. This missed our marks.", "Whether the dopants with which one lab found a high remanent polarisation (Y, La, Sr, Ba, Nd, Sm and Er) favour polar over monoclinic HfO2, at 6.25%, more than those with a low one (Al, Ga, In, Mg, Co and Ni): 42 of 42 pairs go the right way. This met our marks. The order within either group wasn't tested.", "Which way HfO2's phases move with more Y, Sr, Ba, Mg or Ce, against experiment: 5 of 6 go the right way. This met our marks. The wrong one is Mg's.", "Other dopants weren't checked, nor the effects of vacancies or strain.", "VASP's r²SCAN+rVV10 differs by 6% on 23 energies (of 36 meV per formula unit on average).", "In undoped crystals, on 33 energies (of 47 meV per formula unit on average), the differences from the RPA are 6% for r²SCAN+rVV10, 33% for r²SCAN, 13% for PBEsol, 35% for LDA and 50% for HSE06.", "A doped cell's stress-free phases are searched twice, the second time harder. So a lower form may remain.", "Another quasi-random arrangement of the dopants changed 84 energies between phases by 24% on average, and 28 meV per formula unit at most."], "energy_over_the_polar_phase_meV_per_formula_unit": {"monoclinic (P2₁/c)": {"r²SCAN+rVV10": -54.9, "r²SCAN": -71.2, "PBEsol": -71.1, "LDA": -60.1, "HSE06": -81.6, "methods_agree_on_the_sign": "yes"}, "antipolar orthorhombic (Pbca)": {"r²SCAN+rVV10": -29.5, "r²SCAN": -23.8, "PBEsol": -25.7, "LDA": -28.6, "HSE06": -19.7, "methods_agree_on_the_sign": "yes"}, "best-oriented polar": {"r²SCAN+rVV10": -15.3, "r²SCAN": -15.0, "PBEsol": -14.1, "LDA": -14.1, "HSE06": -14.0, "methods_agree_on_the_sign": "yes"}}, "lowest_of_these": {"r²SCAN+rVV10": "monoclinic", "r²SCAN": "monoclinic", "PBEsol": "monoclinic", "LDA": "monoclinic", "HSE06": "monoclinic"}, "changes": {"from": "Hf0.5Zr0.5O2 with Sr on 3.12% of the cation sites and compensating vacancies on 1.56% of the O sites, as a (001) film at 0% biaxial strain", "the monoclinic (P2₁/c) phase's energy over that of the polar phase in the film's named orientation, in meV per formula unit": {"r²SCAN+rVV10": -34.5, "r²SCAN": -37.1, "PBEsol": -34.8, "LDA": -35.2, "HSE06": -39.4, "methods_agree_on_the_sign": "yes"}, "the antipolar orthorhombic (Pbca) phase's energy over that of the polar phase in the film's named orientation, in meV per formula unit": {"r²SCAN+rVV10": -14.5, "r²SCAN": -11.4, "PBEsol": -13.6, "LDA": -15.2, "HSE06": -8.7, "methods_agree_on_the_sign": "yes"}, "the best-oriented polar phase's energy over that of the polar phase in the film's named orientation, in meV per formula unit": {"r²SCAN+rVV10": -15.3, "r²SCAN": -15.0, "PBEsol": -14.1, "LDA": -14.1, "HSE06": -14.0, "methods_agree_on_the_sign": "yes"}, "the polar phase's gap, in eV": {"r²SCAN+rVV10": -0.14, "r²SCAN": -0.09, "PBEsol": -0.09, "LDA": -0.13, "HSE06": -0.13, "methods_agree_on_the_sign": "yes"}, "the polar phase's last filled and first empty levels, in eV": {"HSE06": [0.02, -0.12]}}, "phases": {"polar orthorhombic (Pca2₁)": {"search": "PET-MAD relaxed 17 starts, of which 17 kept this phase, and r²SCAN+rVV10 refined 1.", "r²SCAN+rVV10": {"a_b_c_A": [5.367, 5.147, 5.029], "volume_per_cation_site_A3": 34.73, "by_element": {"Sr": {"coordination": 6.4, "bond_A": 2.461, "bader_charge_e": 1.6}, "Hf": {"coordination": 6.5, "bond_A": 2.139, "bader_charge_e": 2.73}, "Zr": {"coordination": 6.5, "bond_A": 2.154, "bader_charge_e": 2.69}, "O": {"coordination": 3.3, "bond_A": 2.148, "bader_charge_e": -1.36}}, "mean_anion_shifts_from_fluorite_A": {"tetragonal_along_a": 0.371, "polar_along_c": 0.257, "antipolar_along_c": 0.261}, "mean_stress_in_the_plane_GPa": 7.9, "rms_shift_from_the_pure_phase_A": 0.11}, "r²SCAN": {"a_b_c_A": [5.383, 5.158, 5.047]}, "PBEsol": {"a_b_c_A": [5.358, 5.141, 5.02]}, "LDA": {"a_b_c_A": [5.311, 5.103, 4.972]}, "gap_eV": {"r²SCAN+rVV10": 3.91, "r²SCAN": 4.0, "PBEsol": 3.5, "LDA": 3.43, "HSE06": 5.03}, "lowest_sites_found": [{"what": "anion vacancy", "bonded_sites": ["Hf", "Sr", "Zr"], "nearest_dopant_A": 2.1}]}, "monoclinic (P2₁/c)": {"search": "PET-MAD relaxed 20 starts, of which 20 kept this phase, and r²SCAN+rVV10 refined 2.", "r²SCAN+rVV10": {"a_b_c_A": [5.367, 5.147, 5.15], "angles_deg": [90.2, 99.5, 90.0], "volume_per_cation_site_A3": 35.07, "by_element": {"Sr": {"coordination": 5.7, "bond_A": 2.391, "bader_charge_e": 1.59}, "Hf": {"coordination": 6.6, "bond_A": 2.121, "bader_charge_e": 2.72}, "Zr": {"coordination": 6.6, "bond_A": 2.137, "bader_charge_e": 2.68}, "O": {"coordination": 3.4, "bond_A": 2.133, "bader_charge_e": -1.35}}, "mean_stress_in_the_plane_GPa": -0.3}, "r²SCAN": {"a_b_c_A": [5.383, 5.158, 5.163], "angles_deg": [90.2, 99.5, 90.0]}, "PBEsol": {"a_b_c_A": [5.358, 5.141, 5.147], "angles_deg": [90.2, 99.8, 90.0]}, "LDA": {"a_b_c_A": [5.311, 5.103, 5.106], "angles_deg": [90.2, 99.8, 90.0]}, "gap_eV": {"r²SCAN+rVV10": 4.25, "r²SCAN": 4.29, "PBEsol": 3.75, "LDA": 3.7, "HSE06": 5.34}, "last_filled_and_first_empty_levels'_shifts_from_the_polar_phase_eV": {"HSE06": [0.03, 0.34]}, "lowest_sites_found": [{"what": "anion vacancy", "bonded_sites": ["Hf", "Sr", "Zr"], "nearest_dopant_A": 2.1}]}, "antipolar orthorhombic (Pbca)": {"search": "PET-MAD relaxed 18 starts, of which 18 kept this phase, and r²SCAN+rVV10 refined 1.", "r²SCAN+rVV10": {"a_b_c_A": [5.367, 5.147, 4.951], "angles_deg": [89.8, 89.8, 90.0], "volume_per_cation_site_A3": 34.19, "by_element": {"Sr": {"coordination": 6.3, "bond_A": 2.483, "bader_charge_e": 1.61}, "Hf": {"coordination": 6.7, "bond_A": 2.138, "bader_charge_e": 2.73}, "Zr": {"coordination": 6.7, "bond_A": 2.157, "bader_charge_e": 2.68}, "O": {"coordination": 3.3, "bond_A": 2.148, "bader_charge_e": -1.36}}, "mean_stress_in_the_plane_GPa": 6.2}, "r²SCAN": {"a_b_c_A": [5.383, 5.158, 4.966], "angles_deg": [89.9, 89.8, 90.0]}, "PBEsol": {"a_b_c_A": [5.358, 5.141, 4.945], "angles_deg": [89.9, 89.8, 90.0]}, "LDA": {"a_b_c_A": [5.311, 5.103, 4.902], "angles_deg": [89.9, 89.8, 90.0]}, "gap_eV": {"r²SCAN+rVV10": 4.41, "r²SCAN": 4.41, "PBEsol": 3.86, "LDA": 3.87, "HSE06": 5.54}, "last_filled_and_first_empty_levels'_shifts_from_the_polar_phase_eV": {"HSE06": [-0.14, 0.36]}, "lowest_sites_found": [{"what": "anion vacancy", "bonded_sites": ["Hf", "Hf", "Sr"], "nearest_dopant_A": 2.0}]}, "tetragonal (P4₂/nmc)": {"search": "PET-MAD relaxed 1 start, of which 0 kept this phase, and r²SCAN+rVV10 refined 1.", "not_found": "In r²SCAN+rVV10 it relaxed to a structure nearer to the monoclinic phase. It ended 0.11 Å rms from the pure monoclinic phase, with 0 atoms over 0.7 Å from its sites, and 13% of the way to the tetragonal phase. That end lies at -46.2 meV per formula unit from the polar phase."}, "best-oriented polar": {"search": "PET-MAD relaxed 18 starts, of which 18 kept this phase, and r²SCAN+rVV10 refined 2.", "r²SCAN+rVV10": {"a_b_c_A": [5.367, 5.147, 4.991], "volume_per_cation_site_A3": 34.47, "by_element": {"Sr": {"coordination": 6.3, "bond_A": 2.454, "bader_charge_e": 1.6}, "Hf": {"coordination": 6.5, "bond_A": 2.135, "bader_charge_e": 2.73}, "Zr": {"coordination": 6.5, "bond_A": 2.15, "bader_charge_e": 2.69}, "O": {"coordination": 3.3, "bond_A": 2.144, "bader_charge_e": -1.36}}, "mean_stress_in_the_plane_GPa": 5.6}, "r²SCAN": {"a_b_c_A": [5.383, 5.158, 5.007]}, "PBEsol": {"a_b_c_A": [5.358, 5.141, 4.983]}, "LDA": {"a_b_c_A": [5.311, 5.103, 4.939]}, "gap_eV": {"r²SCAN+rVV10": 4.07, "r²SCAN": 4.11, "PBEsol": 3.61, "LDA": 3.58, "HSE06": 5.18}, "last_filled_and_first_empty_levels'_shifts_from_the_polar_phase_eV": {"HSE06": [-0.06, 0.09]}}, "non-polar orthorhombic (Pbcn)": {"not_found": "It wasn't found without stress, so it wasn't tried as a film."}}, "r²SCAN+rVV10_structure_of_the_polar_phase": {"cell_A": [[10.734, 0.0, 0.0], [0.0, 10.294, 0.0], [-0.004, 0.01, 10.057]], "fractional_positions": {"Sr": "0.0010 0.9924 0.9964", "Hf": "0.0173 0.0094 0.5008; 0.9854 0.2444 0.7520; 0.0189 0.5019 0.4968; 0.9857 0.7405 0.2561; 0.2664 0.2412 0.4999; 0.2711 0.7457 0.5012; 0.4819 0.2439 0.2496; 0.4848 0.2434 0.7500; 0.5118 0.5048 0.0016; 0.5165 0.5069 0.5025; 0.4845 0.7426 0.2517; 0.7362 0.0125 0.7461; 0.7633 0.2464 0.0012; 0.7687 0.2429 0.4999; 0.7481 0.7381 0.0112", "Zr": "0.9865 0.2411 0.2470; 0.0160 0.5123 0.0035; 0.9914 0.7326 0.7296; 0.2323 0.0076 0.2508; 0.2361 0.0100 0.7501; 0.2608 0.2404 0.9978; 0.2369 0.5086 0.2495; 0.2369 0.5058 0.7516; 0.2695 0.7448 0.0012; 0.5148 0.0112 0.0003; 0.5174 0.0111 0.4980; 0.4876 0.7440 0.7495; 0.7372 0.0139 0.2448; 0.7344 0.5051 0.2550; 0.7364 0.5079 0.7529; 0.7642 0.7464 0.5015", "O": "0.1394 0.1463 0.1300; 0.1126 0.1422 0.3766; 0.1383 0.1407 0.6210; 0.1219 0.1589 0.8676; 0.0675 0.4111 0.1775; 0.1826 0.4057 0.4274; 0.0690 0.4089 0.6752; 0.1843 0.4156 0.9308; 0.1391 0.6443 0.1250; 0.1124 0.6394 0.3756; 0.1405 0.6422 0.6219; 0.1066 0.6474 0.8733; 0.0785 0.8988 0.2019; 0.1867 0.9117 0.4416; 0.0637 0.9112 0.6876; 0.1954 0.9021 0.9204; 0.3883 0.1092 0.1238; 0.3639 0.1119 0.3746; 0.3904 0.1120 0.6236; 0.3653 0.1093 0.8737; 0.3192 0.3442 0.1776; 0.4324 0.3450 0.4275; 0.3185 0.3429 0.6765; 0.4319 0.3441 0.9241; 0.3901 0.6082 0.1262; 0.3627 0.6117 0.3751; 0.3905 0.6095 0.6241; 0.3622 0.6106 0.8748; 0.3260 0.8445 0.1776; 0.4350 0.8449 0.4262; 0.3223 0.8433 0.6761; 0.4434 0.8426 0.9274; 0.6330 0.1456 0.1223; 0.6146 0.1438 0.3717; 0.6393 0.1456 0.6224; 0.6100 0.1406 0.8724; 0.5668 0.4063 0.1766; 0.6813 0.4069 0.4297; 0.5691 0.4100 0.6801; 0.6821 0.4133 0.9296; 0.6328 0.6399 0.1322; 0.6096 0.6425 0.3802; 0.6412 0.6421 0.6298; 0.6089 0.6411 0.8811; 0.5779 0.9019 0.1712; 0.6854 0.9090 0.4232; 0.5729 0.9095 0.6753; 0.7040 0.9096 0.9241; 0.8737 0.1234 0.1293; 0.8658 0.1067 0.3771; 0.8902 0.1113 0.6236; 0.8522 0.1279 0.8653; 0.8193 0.3515 0.1734; 0.9306 0.3442 0.4239; 0.8178 0.3464 0.6726; 0.9281 0.3575 0.9198; 0.8840 0.6137 0.1227; 0.8603 0.6120 0.3747; 0.8898 0.6025 0.6211; 0.8615 0.6477 0.8732; 0.8321 0.8521 0.1602; 0.9353 0.8400 0.4331; 0.8240 0.8465 0.6786"}}, "run_times": ["one phase's search with PET-MAD, and its r²SCAN+rVV10 relaxations in our DFT code, 5 runs (95 atoms): 459 to 1,059 s each on 4 vCPUs (AMD EPYC).", "one phase's search with PET-MAD, and its r²SCAN+rVV10 relaxations in our DFT code, 5 runs (95 atoms): 551 to 1,806 s each on 8 vCPUs (AMD EPYC).", "tighter r²SCAN+rVV10 relaxations of the phases in our DFT code, 5 runs (95 atoms): 55 to 87 s each on 8 vCPUs (AMD EPYC 9755, Intel Xeon).", "one phase's r²SCAN+rVV10 relaxations in our DFT code as a clamped film, with starts and steps from PET-MAD, 5 runs (95 atoms): 154 to 337 s each on 8 vCPUs (AMD EPYC 9755, Intel Xeon).", "r²SCAN+rVV10 single points in our DFT code, with a search for lower electronic states and Bader charges (95 atoms): 1,746 s on 8 vCPUs (AMD EPYC 9755).", "the phases, bands and saddle relaxed again in r²SCAN, in our DFT code, with steps from PET-MAD (95 atoms): 6,359 s on 8 vCPUs (AMD EPYC 9755).", "tighter r²SCAN relaxations of the phases in our DFT code (95 atoms): 262 s on 8 vCPUs (AMD EPYC 9755).", "r²SCAN single points in our DFT code, with a search for lower electronic states (95 atoms): 1,199 s on 8 vCPUs (AMD EPYC 9755).", "the phases, bands and saddle relaxed again in PBEsol, in our DFT code, with steps from PET-MAD (95 atoms): 3,121 s on 8 vCPUs (AMD EPYC 9755).", "tighter PBEsol relaxations of the phases in our DFT code (95 atoms): 169 s on 8 vCPUs (AMD EPYC 9755).", "PBEsol single points in our DFT code, with a search for lower electronic states (95 atoms): 182 s on 8 vCPUs (AMD EPYC 9755).", "the phases, bands and saddle relaxed again in LDA, in our DFT code, with steps from PET-MAD (95 atoms): 3,424 s on 8 vCPUs (AMD EPYC 9755).", "tighter LDA relaxations of the phases in our DFT code (95 atoms): 218 s on 8 vCPUs (AMD EPYC 9755).", "LDA single points in our DFT code, with a search for lower electronic states (95 atoms): 171 s on 8 vCPUs (AMD EPYC 9755).", "HSE06 single points in our DFT code, with a search for lower electronic states, 3 runs (95 atoms): 15 to 66 s each on one H100."]}